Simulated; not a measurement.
{"formula": "Pd12CuSn3", "space_group": "P4/mmm", "property": "Mössbauer parameters", "of": {"nucleus": "119Sn"}, "method": {"name": "r²SCAN", "program": "dft", "known_error": "In our tests its isomer shifts missed 27 measured ones by 0.12 mm/s on average, and its splittings were typically a quarter off, and too large for tin(II)."}, "notes": ["The parameters are for atoms at rest. Velocities are for the γ ray of 23.87 keV. The splitting has the sign of eQVzz, for the excited level's tabulated quadrupole moment Q of −132 mb (Stone, IAEA, INDC(NDS)-0833, 2021). A site's number counts its element's sites in the structure's order.", "The isomer shift is against CaSnO₃ or SnO₂, from the density at the nucleus by a straight line that is fitted to the measured shifts of 27 sites. How well it ranks similar crystals hasn't been tested.", "Spin–orbit coupling is left out, which can move the gradients at and beside Sn. In our tests it moved some heavy elements' by next to nothing, and Bi's in Bi₂Se₃ by over half."], "caution": "Some of these results are doubtful; see the notes after them.", "values": {"sites": {"Sn1": {"isomer_shift_mm_per_s": 1.68, "quadrupole_splitting_mm_per_s": null}, "Sn2": {"isomer_shift_mm_per_s": 1.61, "quadrupole_splitting_mm_per_s": 0.13, "Vzz_1e21_V_per_m2": -1.6, "asymmetry": 0, "Vzz_axis": "along c"}}, "mean_isomer_shift_mm_per_s": 1.63}, "structure": {"cell": {"a": 3.994, "c": 15.621}, "sites": [["Pd", "1a", 0, 0, 0], ["Pd", "1b", 0, 0, 0.5], ["Pd", "2g", 0, 0, 0.2454], ["Pd", "4i", 0, 0.5, 0.1175], ["Pd", "4i", 0, 0.5, 0.3718], ["Cu", "1c", 0.5, 0.5, 0], ["Sn", "1d", 0.5, 0.5, 0.5], ["Sn", "2h", 0.5, 0.5, 0.2414]], "relaxed_in": "r²SCAN", "starting_structure": "a calculated one from the Alexandria database"}, "ground_state": {"method": "r²SCAN", "program": "dft", "energy_above_hull_meV_per_atom": 29, "magnetic_order": "none"}, "notes_on_the_results": {"notes": ["At Sn1 the calculation gives a quadrupole splitting of 0.00 mm/s, from Vzz = −0.016 along c and η = 0 (a coarser mesh of k-points changes it by 0.01 mm/s), with Vzz in 10²¹ V/m². The mesh changes the quadrupole splitting by more than its size, so it isn't given as a value.", "At Sn2, a coarser mesh of k-points changes the quadrupole splitting by 0.01 mm/s.", "By Löwdin's projections, Sn1's valence shell holds 1.42 s and 2.47 p electrons, of which the p orbital along the axis of Vzz holds 0.83 electrons, and the two across it 0.82 each on average; Sn2's valence shell holds 1.39 s and 2.51 p electrons, of which the p orbital along the axis of Vzz holds 0.86 electrons, and the two across it 0.83 each on average. These counts move charge from anions to cations, so they compare only between sites with like neighbours, and to about 0.03 electron. In our tests an imbalance of under 0.2 electron followed the gradient poorly. In a few test crystals an s electron was worth about +3.6 mm/s of shift, and a p electron −0.4."]}, "run_times": {"this_property": ["r²SCAN single point with electric field gradients (16 atoms, 726 k-points): 13 s on 16 vCPUs (AMD EPYC).", "r²SCAN single point with electric field gradients (16 atoms, 392 k-points): 80 s on 4 vCPUs (Intel Xeon).", "r²SCAN single point (16 atoms, 864 k-points): 51 s on 16 vCPUs (Intel Xeon).", "Together these used 22 vCPU-minutes."]}}